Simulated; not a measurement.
{"formula": "CaLaAgF6", "space_group": "P3", "property": "spontaneous polarisation and its reversal", "method": {"name": "r²SCAN, by the Berry phase along a path from a relaxed non-polar structure, at 0 K", "program": "The DFT code, with our own scripts for that structure, the path, the branch and the barrier", "known_error": "In our tests on 22 ferroelectric phases, the polarisation at 0 K was typically 28% from the one measured at finite temperature and usually too high, by half or more in all five with barriers under 5 meV per atom. At worst it was 6.6 times the measured one in SrBi₂Ta₂O₉ and 3.5 times in Sn₂P₂S₆, or 1.9 and 2.3 times other published values, which we took up only after seeing those misses. No measurement tests the barrier or the field."}, "notes": ["The polarisation is the change from the reference, a non-polar structure halfway to the reversed crystal, on the one branch that the Berry phase follows over 5 points of a path from there to the crystal, which are interpolated and not relaxed. It is the charge that this route carries, and one that moves other atoms, or turns whole molecules, can give another size or the opposite sign.", "The reference was relaxed with its symmetry held, and is given with its own axes, origin and order of sites.", "The shifts of the crystal's sites run from the reference to the crystal, and are measured from the mean of the F atoms.", "Of two far references that were found, DFT was given only the one that a learned potential, PET-OMat, chose after relaxing each itself. No value here is the potential's.", "References were sought only in the crystal's primitive cell. An antipolar order that needs a larger cell wasn't tried, and could lie far lower, even below the crystal.", "The remaining notes are on the crystal's structure and ground state.", "r²SCAN puts Cu's and Ag's filled d levels too high, so such a compound's gap is typically 1 to 2 eV too narrow, and can close."], "caution": "Some of these results are doubtful; see the notes after them.", "structure": {"cell": {"a": 6.218, "c": 3.694}, "sites": [["Ag", "1a", 0, 0, 0], ["Ca", "1b", "1/3", "2/3", 0.398], ["La", "1c", "2/3", "1/3", 0.8902], ["F", "3d", 0.0885, 0.6808, 0.8964], ["F", "3d", 0.3902, 0.0828, 0.3924]], "relaxed_in": "r²SCAN", "starting_structure": "a calculated one, made by putting other elements into a structure from the Materials Project or the Crystallography Open Database and relaxing it with the learned potential PET-OMat"}, "values": {"spontaneous_polarisation_μC_per_cm2": 5.0, "switching_barrier_upper_bound_meV_per_atom": 0.2, "polar_well_depth_upper_bound_meV_per_atom": 0.2, "ideal_switching_field_upper_bound_MV_per_cm": null, "its_components_along_the_axes_μC_per_cm2": {"c": 5.0}, "quanta_between_branches_μC_per_cm2": {"c": 47.8}, "shifts_along_the_polarisation_Å": {"Ag": 0.39, "Ca": 0.01, "La": -0.02, "F1": 0.01, "F2": -0.01}, "reference_band_gap_eV": 4.1, "reference_energy_above_the_crystal_meV_per_atom": 0.2, "reference_structure": {"space_group": "P-6", "cell": {"a": 6.22, "c": 3.682}, "sites": [["Ag", "1a", 0, 0, 0], ["Ca", "1d", "1/3", "2/3", 0.5], ["La", "1e", "2/3", "1/3", 0], ["F", "3j", 0.0889, 0.4092, 0], ["F", "3k", 0.3879, 0.3045, 0.5]]}}, "ground_state": {"method": "r²SCAN", "program": "dft", "energy_above_hull_meV_per_atom": 15, "magnetic_order": "none"}, "notes_on_the_results": {"notes": ["The energy hardly changes along the path, so the calculation can't tell whether the crystal is polar at all.", "No switching field is given, since the path doesn't rise clearly above the crystal.", "The path has a gap at every point that was calculated.", "The search went on to far references, which take a large shear, or a shift of over 1.2 Å for some atom or 0.56 Å as a root mean square. Their paths' values are printed only for comparison, since a real crystal may well not switch by so long a route.", "A far one, in space group P-6m2, lies 207 meV per atom above the crystal. Its unrelaxed path's barrier is 207 meV per atom, and it carries 5.0 μC/cm²."]}, "run_times": {"this_property": ["r²SCAN relaxation, 2 runs (9 atoms, 96 k-points): 15 s (5 steps) and 17 s (7 steps) on 4 vCPUs (AMD EPYC).", "r²SCAN single point, 2 runs (9 atoms): 10 s (396 k-points) and 14 s (360 k-points) on 4 vCPUs (AMD EPYC).", "r²SCAN single point with band energies, 4 runs (9 atoms): from 8 s (96 k-points, bands at 12 k-points) to 17 s (112 k-points, bands at 77 k-points) on 4 vCPUs (AMD EPYC), summing to 48 s.", "r²SCAN single point with Berry-phase polarisation, 14 runs (9 atoms, 112 k-points): 13 to 19 s each on 4 vCPUs (AMD EPYC), summing to 3.6 min.", "The learned potential PET-OMat, screening of polarisation-switching paths (9 atoms, 2 paths): 17 s on 4 vCPUs (AMD EPYC).", "Together these used 22 vCPU-minutes."]}}